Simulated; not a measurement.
{"formula": "Ti3Pd2In3", "space_group": "Immm", "property": "altermagnetism and spin splitting", "method": {"name": "r²SCAN", "program": "dft", "known_error": "Its classing of a given order agreed with a second analysis for all 137 antiferromagnets in our tests, so it is as sure as the calculated order and structure."}, "notes": ["In the calculated order, spins are parallel out to 4.26 Å, and opposed in all of the Ti1–Ti1 pairs at 4.32 Å and in all of the Ti2–Ti2 pairs at 4.32 Å. An element's sites are numbered as they come in the structure. The real crystal's pattern can be another.", "The remaining notes are on the crystal's structure and ground state.", "r²SCAN can give a metal moments that are too large, or that the real one lacks, and can choose the wrong order."], "values": {"is_altermagnet": false, "largest_spin_moment_within_a_sphere_μB": 1.11}, "structure": {"cell": {"a": 4.261, "b": 4.322, "c": 15.567}, "sites": [["Ti", "2a", 0, 0, 0], ["Ti", "4j", 0.5, 0, 0.1353], ["Pd", "4i", 0, 0, 0.2478], ["In", "2c", 0.5, 0.5, 0], ["In", "4j", 0.5, 0, 0.3633]], "relaxed_in": "r²SCAN", "starting_structure": "a calculated one from the Alexandria database"}, "ground_state": {"method": "r²SCAN", "program": "dft", "energy_above_hull_meV_per_atom": 24, "magnetic_order": "antiferromagnetic"}, "notes_on_the_results": {"notes": ["It isn't an altermagnet, since a translation takes one spin's atoms to the other's, which makes the two spins' bands the same at every k-point. None of the orders that were searched is one.", "The remaining notes are on the crystal's structure and ground state.", "The crystal lies 24 meV per atom above another structure of this formula, one from OQMD in space group P-62m."]}}